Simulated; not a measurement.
{"formula": "La3Co2Si2N3", "space_group": "I4/mmm", "property": "plasma frequency and Fermi velocity", "method": {"name": "r²SCAN", "program": "The DFT code and BoltzTraP2 26.3.1", "known_error": "In our tests on 28 metals, its plasma frequencies missed the measured ones by 13% in the median and were mostly too high, most of all in the magnets Fe and FeSn, at 1.7 and 2.6 times the measured."}, "notes": ["BoltzTraP2 interpolated the bands from 302 irreducible k-points. The sums over the Fermi surface are at 300 K, without spin–orbit coupling. The plasma frequency is Drude's, unscreened. All electrons are taken to have one mean free path λ, which isn't calculated. Correlations that make electrons heavier are left out."], "values": {"plasma_frequency_eV": 2.68, "rms_fermi_velocity_1e5_m_per_s": 3.61, "resistivity_times_mean_free_path_1e-16_ohm_m2": 26.8, "lowest_plasma_frequency_eV": 1.78, "highest_plasma_frequency_eV": 3.03, "resistivity_times_mean_free_path_along_best_axis_1e-16_ohm_m2": 20.7, "resistivity_times_mean_free_path_along_worst_axis_1e-16_ohm_m2": 63.9}, "structure": {"cell": {"a": 3.81, "c": 21.779}, "sites": [["La", "2a", 0, 0, 0], ["La", "4e", 0, 0, 0.3787], ["Co", "4d", 0, 0.5, 0.25], ["Si", "4e", 0, 0, 0.1959], ["N", "2b", 0, 0, 0.5], ["N", "4e", 0, 0, 0.1145]], "relaxed_in": "r²SCAN", "starting_structure": "a calculated one, made by putting other elements into a structure from the Materials Project or the Crystallography Open Database and relaxing it with the learned potential PET-OMat"}, "ground_state": {"method": "r²SCAN", "program": "dft", "energy_above_hull_meV_per_atom": 0, "magnetic_order": "none"}, "notes_on_the_results": {"notes": ["The plasma frequency is 3.03 eV in the ab plane and 1.78 along c, with a root mean square of 2.68. On their own k-mesh, these sums have 0.33 states per eV and atom at the Fermi level.", "The resistivity times λ is 20.7 × 10⁻¹⁶ Ω m² in the ab plane and 63.9 along c, with a harmonic mean of 26.8."]}, "run_times": {"this_property": ["r²SCAN single point with band energies (10 atoms, 288 k-points, bands at 65 k-points): 17 s on 4 vCPUs (AMD EPYC).", "r²SCAN single point with band energies, 4 runs (10 atoms, 288 k-points): from 11 s (bands at 132 k-points) to 17 s (bands at 320 k-points) on 16 vCPUs (AMD EPYC), summing to 55 s.", "BoltzTraP2, band interpolation and Boltzmann transport, 3 runs (10 atoms, 5 bands): from 3 s (65 irreducible k-points) to 3 s (302 irreducible k-points) on 4 vCPUs (Intel Xeon), summing to 9 s.", "Together these used 16 vCPU-minutes."]}}